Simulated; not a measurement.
{"formula": "Cr2GeC", "space_group": "P6_3/mmc", "property": "plasma frequency and Fermi velocity", "method": {"name": "r²SCAN", "program": "The DFT code and BoltzTraP2 26.3.1", "known_error": "In our tests on 28 metals, its plasma frequencies missed the measured ones by 13% in the median and were mostly too high, most of all in the magnets Fe and FeSn, at 1.7 and 2.6 times the measured."}, "notes": ["BoltzTraP2 interpolated the bands from 208 irreducible k-points. The sums over the Fermi surface are at 300 K, without spin–orbit coupling. The plasma frequency is Drude's, unscreened. All electrons are taken to have one mean free path λ, which isn't calculated. Correlations that make electrons heavier are left out.", "These are the figures of the magnetic order that is given, and can change much with that order.", "The remaining notes are on the crystal's structure and ground state.", "r²SCAN can give a metal moments that are too large, or that the real one lacks, and can choose the wrong order."], "values": {"plasma_frequency_eV": 3.44, "rms_fermi_velocity_1e5_m_per_s": 2.74, "resistivity_times_mean_free_path_1e-16_ohm_m2": 13.4, "lowest_plasma_frequency_eV": 3.06, "highest_plasma_frequency_eV": 3.61, "resistivity_times_mean_free_path_along_best_axis_1e-16_ohm_m2": 11.3, "resistivity_times_mean_free_path_along_worst_axis_1e-16_ohm_m2": 20.9}, "structure": {"cell": {"a": 3.024, "c": 12.037}, "sites": [["Cr", "4f", "1/3", "2/3", 0.5851], ["Ge", "2c", "1/3", "2/3", 0.25], ["C", "2a", 0, 0, 0]], "relaxed_in": "r²SCAN", "starting_structure": "a calculated one from the Materials Project"}, "ground_state": {"method": "r²SCAN", "program": "dft", "energy_above_hull_meV_per_atom": 0, "magnetic_order": "antiferromagnetic"}, "notes_on_the_results": {"notes": ["The plasma frequency is 3.61 eV in the ab plane and 3.06 along c, with a root mean square of 3.44.", "The resistivity times λ is 11.3 × 10⁻¹⁶ Ω m² in the ab plane and 20.9 along c, with a harmonic mean of 13.4."]}, "run_times": {"this_property": ["r²SCAN single point with band energies, 3 runs (8 atoms, 1,024 k-points, spin-polarised): from 27 s (bands at 320 k-points) to 55 s (bands at 208 k-points) on 16 vCPUs (AMD EPYC), summing to 1.9 min.", "BoltzTraP2, band interpolation and Boltzmann transport, 2 runs (8 atoms, 12 bands): 4 s (81 irreducible k-points) and 5 s (208 irreducible k-points) on 4 vCPUs (AMD EPYC).", "Together these used 32 vCPU-minutes."]}}